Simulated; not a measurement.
{"property": "core-level binding energies and their shifts (XPS)", "surface": "Ru(0001), with a full layer of H in fcc hollows", "species": "acetone (acetone), after a reaction on the surface. It has become C3H7O (with H from the slab, bonded to the surface's Ru). Within the slab 3 Ru–H bonds opened.", "structure_from": "r²SCAN+rVV10 in our DFT code relaxed it, after a search with a learned potential. That search was for the whole adsorbate and met this product on the way, so other products may lie lower, and the barrier to it wasn't calculated. In that functional it lies at -0.99 eV from the clean slab and the free adsorbate.", "series": ["Core levels of the products of the adsorption of aldehydes and ketones on Ru(0001), with a full layer of H in fcc hollows, changing the groups on the carbonyl", "Core levels of the products of the adsorption of acetone on Ru(0001), changing how the surface is ended"], "slab": "The slab was cut from the bulk crystal, with 4 atomic layers. The lowest 2 are held at the bulk's places. Here its cell has 64 Ru, 22 H, 3 C and O in all, on 1.01 nm², which makes 0.99 of the added species per nm².", "definition": "A binding energy is the energy that takes one electron out of that atom's core shell, with the other electrons relaxed and the nuclei held, as in the main line of an X-ray photoelectron spectrum (XPS). It counts from the Fermi level. For a shift from a gas, the clean face's work function is added. A shift is this line less the other, so that a positive one is a higher binding energy. Its initial-state part is the change in the depth of the shell's Kohn–Sham level without a hole, and its final-state part is the rest, which is negative where the hole is better screened. Satellites, multiplets and vibrations are left out.", "method": "Plane-wave PAW DFT in VASP 6.6.1, in r²SCAN, RPBE and PBEsol, all on that one structure, with a cutoff of 450 eV, real-space projectors, Gaussian smearing of 0.15 eV, a shifted 3×3 mesh, and the Coulomb kernel cut off across the vacuum. The PAW files are Ru, H, C and O. Each energy is the difference of two self-consistent total energies, with and without the hole (ΔSCF). The hole is spherical and has no spin, and the rest of the core is frozen. The runs have no spin. The electron goes to the Fermi level. Our own classical correction, for a charge and its mirror image with the calculated dipole, takes out the repulsion of the hole's periodic images. Charges are Bader's, from critic2, and count the hole's own. They're only a rough guide to a shift, since a hole makes its atom's basin swell, and the border between two atoms of one element moves easily. So a species' gain of Bader electrons overstates what the hole draws from the slab, most of all where its atom is bonded to the surface. A bond here is a distance within about 0.4 Å of the sum of two covalent radii.", "scale": "The calculation gives only differences, so each functional is made to match one measured line of each element, which no shift depends on: O 1s at 539.9 eV in H2O gas (as given by Ozaki et al., 2016); C 1s at 290.84 eV in CH4 gas (as given by Wang and Chong, 2025); Ru 3d5/2 at 280 eV from the Fermi level in ruthenium (as given by the X-Ray Data Booklet).", "known_errors": "Our lab check was on faces of metals, clean and with atoms or small molecules. r²SCAN missed 19 measured shifts of the substrate's own top atoms by 0.07 eV on average, or 20% of their mean size (RPBE by 0.06 eV and PBEsol by 0.06 eV), and by 0.1 at most, and had the right sign in 15 of the 15 of 0.2 eV or more. It missed 34 binding energies by 0.20 eV on average, or 0.05% (RPBE by 0.26 eV and PBEsol by 0.27 eV), and by 0.7 at most. In a change of those from one species or surface to another it missed by 0.29 eV, or 23% of the changes' mean size. That met our own marks. On the molecules by which we chose the PAW files, r²SCAN's shifts differed on average from those of all-electron PySCF, whose whole core relaxes, by 0.03 eV for O (2%; 8 molecules; 0.05 eV in the final-state part alone), 0.05 eV for C (1%; 10 molecules; 0.03 eV in the final-state part alone) and 0.34 eV for Ru (5%; 3 molecules; 0.07 eV in the final-state part alone). In tests on Al, Cu or Ru, a line moved by 0.02 eV on average and 0.07 at most with the holes twice as far apart, at the same coverage (6 holes, in PBEsol); by 0.01 eV on average and 0.02 at most with a finer k-mesh (6 holes, in PBEsol); by 0.04 eV on average and 0.14 at most with a cutoff of 600 eV and exact projectors (6 holes, in r²SCAN). At the top of a tall species the holes' distance moved one by 0.11 eV. No thicker slab of a metal was tested. No shift of a surface species from a free molecule was checked against measurements, and such a one also has the error of the face's vacuum level. The lines are for this coverage, and include the field of the species in the other cells. In three PBEsol tests outside metals, a quarter of the coverage moved a line by 0.14 to 0.37 eV, or 14 to 27% of the species' change to the vacuum level. A line also depends on its structure: bonds 0.02 Å shorter moved one molecule's Hf 4f by 0.22 eV.", "substrate": {"about": "Its own lines are of a hole in a supercell of 96 atoms of the bulk crystal, at the slab's calculated lattice. The scales' crystals have lattices of their own, so even a pure metal's line can differ a little from the one that sets its scale.", "binding_energy_eV": {"Ru 3d5/2": {"r²SCAN": 279.99, "RPBE": 280.0, "PBEsol": 279.99}}, "clean_face's_work_function_eV": {"r²SCAN": 5.0, "RPBE": 4.84, "PBEsol": 5.03}, "work_function_with_the_species_in_r²SCAN_eV": 4.25}, "lines": [{"line": "O 1s", "atom": "O1", "which_is": "O in C3H7O, bonded to C, and to 3 Ru of the surface", "atoms_like_it_with_itself": 1, "bond_lengths_ang": {"C": [1.45], "surface Ru": [2.13, 2.13, 2.17]}, "height_over_the_clean_face's_outermost_heavy_atom_ang": 1.5, "binding_energy_eV": {"r²SCAN": 531.16, "RPBE": 531.21, "PBEsol": 531.45}, "shifts": [{"from": "free acetone's O bonded to C", "eV": {"r²SCAN": -1.62, "RPBE": -1.7, "PBEsol": -1.4}, "initial-state_part_in_r²SCAN_eV": 2.45, "final-state_part_in_r²SCAN_eV": -4.07}], "in_r²SCAN": {"bader_charge_without_and_with_the_hole_e": [-1.03, -0.7], "species'_gain_of_bader_electrons_with_the_hole": 0.57, "correction_for_the_hole's_images_already_included_eV": -0.02}}, {"line": "C 1s", "atom": "C2", "which_is": "C in C3H7O, bonded to H, O and 2 C", "atoms_like_it_with_itself": 1, "bond_lengths_ang": {"H": [1.1], "O": [1.45], "C": [1.51, 1.51]}, "height_over_the_clean_face's_outermost_heavy_atom_ang": 3.0, "binding_energy_eV": {"r²SCAN": 286.12, "RPBE": 286.1, "PBEsol": 286.16}, "shifts": [{"from": "free acetone's C bonded to O and 2 C", "eV": {"r²SCAN": -2.58, "RPBE": -2.56, "PBEsol": -2.51}, "initial-state_part_in_r²SCAN_eV": 0.15, "final-state_part_in_r²SCAN_eV": -2.73}], "in_r²SCAN": {"bader_charge_without_and_with_the_hole_e": [0.46, -0.6], "species'_gain_of_bader_electrons_with_the_hole": 0.44, "correction_for_the_hole's_images_already_included_eV": -0.1}}, {"line": "C 1s", "atom": "C3", "which_is": "C in C3H7O, bonded to 3 H and C", "atoms_like_it_with_itself": 2, "bond_lengths_ang": {"H": [1.09, 1.09, 1.09], "C": [1.51]}, "height_over_the_clean_face's_outermost_heavy_atom_ang": 3.5, "doubt": "With a hole in every cell the work function is under 2 eV, so the species probably draws too many electrons. In one such test, putting the holes twice as far apart cut those by 30%, and the line by 0.11 eV.", "binding_energy_eV": {"r²SCAN": 284.72, "RPBE": 284.79, "PBEsol": 284.72}, "shifts": [{"from": "free acetone's C bonded to 3 H and C", "eV": {"r²SCAN": -1.4, "RPBE": -1.44, "PBEsol": -1.38}, "initial-state_part_in_r²SCAN_eV": 0.47, "final-state_part_in_r²SCAN_eV": -1.87}], "in_r²SCAN": {"bader_charge_without_and_with_the_hole_e": [-0.04, -1.13], "species'_gain_of_bader_electrons_with_the_hole": 0.32, "correction_for_the_hole's_images_already_included_eV": -0.2}}, {"line": "Ru 3d5/2", "atom": "Ru4", "which_is": "surface Ru bonded to 2 H and 9 Ru, and to O of the species", "atoms_like_it_with_itself": 3, "bond_lengths_ang": {"H": [1.87, 1.89], "Ru": "2.61 to 2.76", "species O": [2.13]}, "height_over_the_clean_face's_outermost_heavy_atom_ang": 0.0, "binding_energy_eV": {"r²SCAN": 280.0, "RPBE": 280.0, "PBEsol": 279.99}, "shifts": [{"from": "the substrate's own line", "eV": {"r²SCAN": 0.0, "RPBE": 0.0, "PBEsol": 0.0}, "initial-state_part_in_r²SCAN_eV": 0.06, "final-state_part_in_r²SCAN_eV": -0.06}], "in_r²SCAN": {"bader_charge_without_and_with_the_hole_e": [0.3, -0.03], "correction_for_the_hole's_images_already_included_eV": 0.0}}], "agreement_of_the_functionals": {"shifts_whose_sign_they_agree_on": 3, "shifts_whose_sign_they_disagree_on": 0, "other_shifts_within_0.1_eV_of_zero_in_one_or_more": 1, "their_mean_span": "0.11 eV, or 7% of the shifts' mean size"}, "clean_face's_top_atoms'_binding_energies_in_r²SCAN_eV": ["Ru bonded to 3 H and 9 Ru, 0.0 Å deep: 279.77", "Ru bonded to 12 Ru, 2.1 Å deep: 280.10"], "structure": {"about": "In Å, with z along the outward normal. The atoms with lines are numbered, and the rest of the species and the slab's nearest atoms follow.", "cell_ang": [[10.788, 0.0, 0.0], [-5.394, 9.343, 0.0], [0.0, 0.0, 21.0]], "atoms": ["O1 0.00 0.00 0.00", "C2 -0.02 0.16 1.44", "C3 1.35 -0.15 2.00", "Ru4 1.30 0.73 -1.52", "H -0.26 1.22 1.60", "C -1.11 -0.72 2.02", "H -0.88 -1.77 1.84", "H -1.17 -0.56 3.10", "H -2.08 -0.49 1.59", "H 1.33 -0.04 3.09", "H 2.10 0.53 1.60", "H 1.63 -1.18 1.77", "H 2.72 -0.03 -0.55", "H 1.35 2.33 -0.52", "Ru -1.31 0.72 -1.52", "Ru 0.00 -1.55 -1.51", "H -2.72 -0.03 -0.54", "H -1.37 -2.38 -0.53", "H 1.36 -2.39 -0.52", "Ru 1.35 -0.81 -3.65", "Ru 0.00 1.53 -3.65", "H -1.35 2.32 -0.52", "Ru 2.69 1.53 -3.61", "Ru 0.00 3.11 -1.53", "Ru 2.71 -1.61 -1.54", "Ru 2.70 3.10 -1.53", "Ru 4.06 0.74 -1.53", "H 4.04 2.29 -0.50", "Ru -2.73 -1.61 -1.54", "H -4.05 -2.37 -0.49", "H 4.04 -2.37 -0.49"]}, "run_times": ["the ground state of a slab in VASP, in PBEsol and then RPBE and then r²SCAN (90 atoms): 1,499 s on 16 vCPUs (Intel Xeon).", "a core hole of a slab in VASP, in PBEsol and then RPBE and then r²SCAN, 4 runs (90 atoms): 1,083 to 1,431 s each on 16 vCPUs (AMD EPYC, Intel Xeon)."]}